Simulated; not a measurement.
{"formula": "AgGaTeS", "space_group": "Cc", "property": "relaxed structure and formation energy", "method": {"name": "r²SCAN+rVV10", "program": "dft", "known_error": "On compounds with a large volume per atom in our tests, it missed measured formation enthalpies by 0.06 eV per atom and volumes by 1.7% on average. Its competing phases and elements may have used one too. Put on one zero, their energies agreed within 0.13 meV per atom in nine of ten, but about one magnetic run in fifty ended in another state."}, "notes": ["A learned potential took the relaxation's first steps, and DFT finished it. No distortion of lower symmetry was looked for, except any that an order of spins or orbitals brings, so the crystal may be unstable against one.", "The values with spin–orbit coupling rest on a further run, with no atom moved. All the others leave it out.", "The hull is built from a list of measured and predicted phases of these elements, in the same method. Most of those were relaxed by a learned potential and then loosely by DFT, which in a few left the potential's cell as it was.", "In our tests the cohesive energies of 22 transition metals missed by 0.4 eV per atom on average, and a compound carries its elements' errors in proportion.", "The formation energy is relative to fcc Ag, α-Ga, trigonal Te and orthorhombic S₈.", "Our list of phases has no other structure of this formula, so none was compared.", "r²SCAN+rVV10 puts Cu's and Ag's filled d levels too high, so such a compound's gap is typically 0.6 to 1.1 eV too narrow, and can close."], "structure": {"cell": {"a": 8.519, "b": 8.545, "c": 6.87, "beta": 125.84}, "sites": [["Ag", "4a", 0, 0.152, 0], ["Ga", "4a", 0.0377, 0.3894, 0.5004], ["Te", "4a", 0.1611, 0.1314, 0.7473], ["S", "4a", 0.1377, 0.3969, 0.253]], "relaxed_in": "r²SCAN+rVV10", "before_relaxation": {"source": "a calculated one, made by putting other elements into a structure from the Materials Project or the Crystallography Open Database and relaxing it with the learned potential PET-OMat", "space_group": "Cc", "cell": {"a": 8.648, "b": 8.69, "c": 6.976, "beta": 125.93}, "sites": [["Ag", "4a", 0, 0.1517, 0], ["Ga", "4a", 0.0388, 0.3892, 0.5065], ["Te", "4a", 0.1606, 0.13, 0.7502], ["S", "4a", 0.1373, 0.3947, 0.256]]}}, "values": {"formation_energy_eV_per_atom": -0.434, "energy_above_hull_meV_per_atom": 27, "cohesive_energy_eV_per_atom": 3.38, "band_gap_eV": 1.09, "gap_is_direct": true, "least_direct_gap_eV": 1.09, "density_g_per_cm3": 5.53, "volume_Å3_per_atom": 25.34, "magnetic_order": "none", "formation_energy_with_spin_orbit_eV_per_atom": -0.43, "band_gap_with_spin_orbit_eV": 1.04, "least_direct_gap_with_spin_orbit_eV": 1.04, "dimensions_of_bonding": 3, "is_polar": true, "nearest_neighbours_Å": {"Ga–S": 2.3, "Ag–S": 2.53, "Ga–Te": 2.6}, "neighbours": {"Ag": "2 S at 2.53 and 2.54 Å and 2 Te at 2.78 and 2.81 Å [AgS₂Te₂ tetrahedron, angles 94 to 119°]", "Ga": "2 S at 2.30 and 2.31 Å (114° apart) and 2 Te at 2.60 and 2.61 Å [GaS₂Te₂ tetrahedron, angles 104 to 114°]", "Te": "2 Ga at 2.60 and 2.61 Å and 2 Ag at 2.78 and 2.81 Å", "S": "2 Ga at 2.30 and 2.31 Å and 2 Ag at 2.53 and 2.54 Å"}, "shortest_distances_of_other_pairs_Å": {"Ag–Ga": 3.84, "Ga–Ga": 3.92, "Ag–Ag": 3.95}, "lowest_mixture_of_other_formulas": [{"formula": "AgGaS2", "space_group": "I-42d", "share_of_atoms": 0.5, "formation_energy_eV_per_atom": -0.622, "structure_is_from": "the Materials Project"}, {"formula": "AgGaTe2", "space_group": "I-42d", "share_of_atoms": 0.5, "formation_energy_eV_per_atom": -0.301, "structure_is_from": "the Materials Project"}], "energy_above_that_mixture_meV_per_atom": 27}, "notes_on_the_results": {"notes": ["Through its 2 Te and 2 S, Ag shares corners with 4 Ag (Ag–S/Te–Ag 101 to 102°) and 8 Ga. Through its 2 Te and 2 S, Ga shares corners with 8 Ag and 4 Ga (Ga–S/Te–Ga 111 to 116°).", "No moments survive from a start with parallel spins.", "The band gap is direct, at Γ."]}, "run_times": {"relaxation_and_ground_state": ["The learned potential PET-MAD, first guess at the structure, which DFT may not use (8 atoms): 12 s on 4 vCPUs (AMD EPYC).", "r²SCAN+rVV10 single point, 3 runs (8 atoms): from 7 s (32 k-points) to 20 s (200 k-points) on 4 vCPUs (AMD EPYC), summing to 42 s.", "r²SCAN+rVV10 relaxation (8 atoms, 48 k-points, 5 steps): 16 s on 4 vCPUs (AMD EPYC).", "r²SCAN+rVV10 single point with band energies (8 atoms, 48 k-points, bands at 116 k-points): 10 s on 16 vCPUs (AMD EPYC).", "r²SCAN+rVV10 single point with band energies (8 atoms, 48 k-points, bands at 5 k-points): 11 s on 4 vCPUs (AMD EPYC).", "r²SCAN+rVV10+SOC single point with band energies (8 atoms, 32 k-points, bands at 10 k-points): 11 s on 16 vCPUs (AMD EPYC).", "Together these used 11 vCPU-minutes."]}}